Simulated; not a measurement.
{"formula": "Rb", "space_group": "Im-3m", "property": "the thermal expansion, the Grüneisen parameter, and the volume and bulk modulus when warm", "method": {"name": "quasi-harmonic phonons, starting from the crystal as relaxed in r²SCAN", "program": "The DFT code; the learned potential PET-OMAD; the learned potential PET-MAD; the learned potential PET-OMat", "settings": {"functional": "PBEsol", "axes": false}, "run_in": "PBEsol", "by_quantity": ["bulk modulus: PBEsol, Reuss's bound at 300 K, on the crystal relaxed again in that", "Grüneisen parameter, linear thermal expansion: PBEsol, quasi-harmonic to first order, at 300 K, on the crystal relaxed again in that; relaxed again to a volume 9% smaller than its ground state's", "heat capacity: PBEsol, quasi-harmonic to first order, at constant pressure, with the electrons' part, if any, at 300 K, on the crystal relaxed again in that; relaxed again to a volume 9% smaller than its ground state's"], "in_general": "Phonons at a few wavevectors are calculated with the crystal pulled and pushed, after relaxing it in the chosen functional. Grüneisen's relation gives the expansion, at the volume of 0 K. Further anharmonicity and magnetic disorder are left out. For 50 simple crystals at 300 K, PBEsol and r²SCAN were typically 5–10% off measurement, and one time in ten a quarter off (Adachi, 2009; Corruccini and Gniewek, 1961; others). The DFT code gives the forces and stresses. Our own scripts take the compliance and the phonons by finite differences, and sum over the modes. Learned potentials, on structures that they relaxed, usually guide the choice of wavevectors and swelling.", "caveats": ["This first-order formula was chosen here over the full quasi-harmonic one because it matched measured expansions better, and this crystal may have been among those compared."]}, "caution": "Some of these results are doubtful; see the notes after them.", "structure": {"cell": {"a": 5.747}, "sites": [["Rb", "2a", 0, 0, 0]], "relaxed_in": "r²SCAN", "starting_structure": "a measured one from the Crystallography Open Database"}, "values": {"mean_linear_thermal_expansion_at_300_K_by_PBEsol_in_10⁻⁶/K": "71.5 (relaxed again to a volume 9% smaller than its ground state's)", "mean_linear_thermal_expansion_from_300_to_1000_K_by_PBEsol_in_10⁻⁶/K": null, "mean_Grüneisen_parameter_at_300_K_by_PBEsol": "1.26 (relaxed again to a volume 9% smaller than its ground state's)", "thermal_pressure_coefficient_at_300_K_by_PBEsol_in_MPa/K": "0.61 (relaxed again to a volume 9% smaller than its ground state's)", "Reuss_bulk_modulus_at_300_K_by_PBEsol_in_GPa": "2.3 (and 2.9 at 0 K without vibrations)", "heat_capacity_at_constant_pressure_at_300_K_by_PBEsol_in_J/(K·mol_of_atoms)": "27.6 (relaxed again to a volume 9% smaller than its ground state's)", "volume_at_300_K_with_vibrations_by_PBEsol_in_Å³_per_atom": "92.11 (and 86.36 without them)", "mean_linear_thermal_expansion_at_300_K_in_the_full_quasi-harmonic_approximation_by_PBEsol_in_10⁻⁶/K": null, "share_of_the_positive_part_of_the_expansion_at_300_K_that_modes_with_a_negative_Grüneisen_parameter_cancel_by_PBEsol_in_%": 0}, "notes_on_the_results": {"notes": ["Thermal expansion, quasi-harmonic to first order, in the DFT code with PBEsol, after relaxing the crystal again in that method, to 86.36 Å³ per atom (9% less than in r²SCAN). The phonons are frozen waves at 8 special wavevectors, in supercells of up to 6 atoms, with the crystal pulled and pushed by up to 0.8%. As a check, a set that samples the zone more coarsely (3 special wavevectors, in supercells of up to 4 atoms) gives a mean coefficient of 72.4 × 10⁻⁶/K and a mean Grüneisen parameter of 1.27. Both sets were chosen from the lattice alone, since none of the learned potentials could guide the choice.", "Structure in PBEsol: {\"group\": \"Im-3m\", \"cell\": {\"a\": 5.569}, \"sites\": [[\"Rb\", \"2a\", 0, 0, 0]]} Neighbours: Rb has 8 Rb at 4.82 Å [cube].", "At 300 K the mean linear coefficient is 71.5 × 10⁻⁶/K. The mean coefficient is 70.0 at 100 K and 71.2 at 200 K. By 400 K its mean length has changed by over 1.7%, beyond which this first-order theory isn't trusted. At face value, and if the crystal stays solid, it gives 71.7 at 400 K, 71.8 at 500 K, 72.1 at 700 K, 72.5 at 1000 K, 72.8 at 1300 K and an average of 72.0 from 300 to 1000 K, which isn't counted as a result. The modes and the stiffness are kept as at 0 K, so a real crystal's coefficient usually rises further when hot.", "At 300 K the coefficient is the mean Grüneisen parameter, 1.26, times the heat capacity, 0.49 J/(K cm³), over three times the bulk modulus, 2.9 GPa by Reuss's bound, all at the volume that zero-point motion gives at 0 K. The first two multiply to the thermal pressure coefficient, by which the pressure rises at fixed volume: 0.61 MPa/K. The full quasi-harmonic approximation, which lets the crystal soften as it swells, runs away by 300 K. Here the full approximation takes each frequency as a straight line in the strain. In our test on seven cubic crystals, a fifth to a third of its rise over the first-order value came from that simplification.", "The lowest third of the modes, at 18 cm⁻¹ on average, have a Grüneisen parameter of 1.28, and add 23.7 × 10⁻⁶/K to the mean coefficient. For the middle third (33 cm⁻¹) those are 1.16 and 21.5, and for the highest (44 cm⁻¹) 1.41 and 25.9. In the coarser set of wavevectors the parameters differ from these by up to 0.15, and the frequencies by up to 6%. The electrons add 0.4 × 10⁻⁶/K to the mean coefficient. No mode at these wavevectors has a negative Grüneisen parameter.", "Zero-point motion changes the static crystal's volume by +0.49%, and warming to 300 K by a further +6.14%, which makes 92.11 Å³ per atom. That takes the bulk modulus from the static crystal's 2.9 GPa to 2.3. The heat capacity at 300 K is 25.5 J/(K·mol of atoms) at constant volume, and 27.6 at constant pressure. Of each, 0.6 is the electrons'.", "The calculated modes' frequencies follow, in cm⁻¹ at the volume of 0 K, with each one's Grüneisen parameter under an even pressure in brackets. At q = (1/6, 1/6, 0), which stands for 7.4% of the zone: 5 (1.63), 15 (0.82), 24 (1.40). At N, which stands for 3.7% of the zone: 9 (2.11), 31 (0.82), 49 (1.62). At q = (1/3, 1/6, 1/6), which stands for 14.8% of the zone: 14 (1.21), 23 (1.13), 38 (1.40). At q = (1/2, 1/3, 1/6), which stands for 29.6% of the zone: 17 (1.31), 33 (1.13), 47 (1.53). At q = (1/2, 1/6, 0), which stands for 14.8% of the zone: 23 (1.25), 31 (0.95), 42 (1.46). At q = (2/3, 1/6, 1/6), which stands for 14.8% of the zone: 27 (1.04), 40 (1.21), 46 (1.41). At q = (1/2, 1/2, 1/3), which stands for 7.4% of the zone: 27 (1.48), 36 (1.37), 44 (1.54). At q = (5/6, 1/6, 0), which stands for 7.4% of the zone: 39 (1.15), 43 (1.09), 46 (1.27). Here q is in the reciprocal axes of the conventional cell.", "In DFT the crystal is stable at the wavevectors that were calculated, at the volume that it has at rest. The electrons are smeared by 0.25 eV, which can hide an instability that comes from states near the Fermi level. But in the learned potentials PET-OMAD, PET-MAD and PET-OMat, which relax the structure in place of DFT, the crystal has an imaginary mode of 22i cm⁻¹ at rest or under a slight strain in PET-OMAD, and has modes that are very soft or change very steeply with strain in PET-MAD and PET-OMat. None of the distortions that DFT tried, frozen in with nothing relaxed, lowers its energy noticeably. If it has a very soft mode after all, DFT's wavevectors miss what that adds. Left out are defects, melting and other changes of phase, and any anharmonicity beyond the modes' shift with strain. In our test the first-order coefficient in plain PBEsol was 14 to 24% too low for five soft metals, of the alkalis and the heaviest p elements.", "In PBEsol the crystal relaxed again to a volume 9% smaller than its ground state's. So a difference from a value for the ground state's structure may be partly the structure's."], "on_the_method": {"caveats": ["In DFT the crystal is stable at the wavevectors that were calculated, at the volume that it has at rest. The electrons are smeared by 0.25 eV, which can hide an instability that comes from states near the Fermi level. But in the learned potentials PET-OMAD, PET-MAD and PET-OMat, which relax the structure in place of DFT, the crystal has an imaginary mode of 22i cm⁻¹ at rest or under a slight strain in PET-OMAD, and has modes that are very soft or change very steeply with strain in PET-MAD and PET-OMat.", "In PBEsol the crystal relaxed again to a volume 9% smaller than its ground state's. So a difference from a value for the ground state's structure may be partly the structure's.", "None of the distortions that DFT tried, frozen in with nothing relaxed, lowers its energy noticeably. If it has a very soft mode after all, DFT's wavevectors miss what that adds. Left out are defects, melting and other changes of phase, and any anharmonicity beyond the modes' shift with strain. In our test the first-order coefficient in plain PBEsol was 14 to 24% too low for five soft metals, of the alkalis and the heaviest p elements.", "The full quasi-harmonic approximation, which lets the crystal soften as it swells, runs away by 300 K. Here the full approximation takes each frequency as a straight line in the strain. In our test on seven cubic crystals, a fifth to a third of its rise over the first-order value came from that simplification."]}}, "run_times": {"this_calculation": ["PBEsol single point, 39 runs: from 1 s (1 atom, 14×14×14 k-mesh) to 11 s (6 atoms, 72 k-points) on 4 vCPUs (AMD EPYC), summing to 3.8 min.", "PBEsol relaxation, 2 runs (1 atom): 3 s (10×10×10 k-mesh, 6 steps) and 4 s (14×14×14 k-mesh, 4 steps) on 4 vCPUs (AMD EPYC).", "The learned potential PET-OMAD, relaxation, and quasi-harmonic phonons in supercells (1-atom unit cell): 15 s on 4 vCPUs (AMD EPYC).", "The learned potential PET-MAD, relaxation, and quasi-harmonic phonons in supercells (1-atom unit cell): 17 s on 4 vCPUs (AMD EPYC).", "The learned potential PET-OMat, relaxation, and quasi-harmonic phonons in supercells (1-atom unit cell): 15 s on 4 vCPUs (AMD EPYC).", "The learned potential PET-MAD, search for soft phonons and shears in small supercells, with nothing relaxed (1-atom unit cell, 11 irreducible q-points): 15 s on 4 vCPUs (AMD EPYC).", "The learned potential PET-OMat, search for soft phonons and shears in small supercells, with nothing relaxed (1-atom unit cell, 11 irreducible q-points): 12 s on 4 vCPUs (AMD EPYC).", "Together these used 21 vCPU-minutes."]}}